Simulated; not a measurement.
{"formula": "Ag3CrO4Cl", "space_group": "P4/nmm", "property": "spin–orbit splittings at the band edges", "method": {"name": "r²SCAN with spin–orbit coupling", "program": "dft", "known_error": "In our tests on 11 semiconductors with no atom heavier than tellurium, r²SCAN's split-off energies were typically 5% under the measured ones (in Carrier and Wei, arXiv:cond-mat/0403409), while its gaps are usually too narrow, and its spin splittings have had only one test against measurement (Sakano et al., arXiv:1205.3005)."}, "notes": ["The bands, and so the gap, were made self-consistent with spin–orbit coupling, with no atom moved.", "The crystal has an inversion, which with time reversal keeps every level twofold, so no band's spins are split.", "The remaining notes are on the crystal's structure and ground state.", "The gap in r²SCAN is typically 20 to 30% too narrow, by our tests."], "structure": {"origin_choice": 2, "cell": {"a": 7.356, "c": 5.266}, "sites": [["Ag", "2c", 0.25, 0.25, 0.383], ["Ag", "4d", 0, 0, 0], ["Cr", "2b", 0.75, 0.25, 0.5], ["Cl", "2c", 0.25, 0.25, 0.8615], ["O", "8i", 0.25, 0.5691, 0.3123]], "relaxed_in": "r²SCAN", "starting_structure": "a measured one from the Crystallography Open Database"}, "values": {"r²SCAN_gap_without_the_coupling_eV": 1.33, "r²SCAN_gap_with_the_coupling_eV": 1.31, "valence_top_at": "Z", "conduction_bottom_at": "Γ", "valence_spin_splitting_meV": 0, "valence_spin_splitting_coefficient_α_eV_Å": 0, "conduction_spin_splitting_meV": 0, "conduction_spin_splitting_coefficient_α_eV_Å": 0}, "ground_state": {"method": "r²SCAN", "program": "dft", "energy_above_hull_meV_per_atom": 4, "magnetic_order": "none"}, "notes_on_the_results": {"notes": ["Without the coupling, neither edge is a threefold level that lies clear of the other bands, so no split-off energy is given."]}, "run_times": {"this_property": ["r²SCAN+SOC single point with band energies (18 atoms, 45 k-points, with a search for the band edges over many further k-points): 15 s on 16 vCPUs (AMD EPYC)."]}}